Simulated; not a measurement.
{"formula": "Cr4Mn3", "space_group": "I4/mmm", "property": "magnetocrystalline anisotropy and orbital moments", "method": {"name": "r²SCAN with spin–orbit coupling, in the projected form, by second variation, summed by tetrahedra", "program": "dft", "known_error": "On 20 ferromagnetic metals in our tests, given their measured structures and orders, it had the measured easy direction for 16 and the anisotropy constant within a factor of two for 10, but another order can reverse its sign. r²SCAN has no unique form for spins that can tilt. On 60 random magnets with small cells, in the DFT code but with smearing, older PAW data and coarser k-meshes, the spin–orbit part in its multicollinear form, which we trust less, differed from the projected form's by a median of 21%, and had the other sign for 6. In the projected form, second variation came within 10% of self-consistent runs for 56 of the 58 of those that had both."}, "notes": ["The anisotropy is for 0 K, and includes the dipolar energy. We haven't tested the orbital moments against measurements.", "The remaining notes are on the crystal's structure and ground state.", "r²SCAN puts the magnetic metals Cr, Fe and Co too low in energy beside many of their compounds, so one that has been made can seem unstable, most of all where that element is among its competing phases.", "r²SCAN can give a metal moments that are too large, or that the real one lacks, and can choose the wrong order.", "r²SCAN's large moments on Cr or Mn made several metals' volumes over 5% too large in our tests."], "structure": {"cell": {"a": 2.978, "c": 22.146}, "sites": [["Cr", "4e", 0, 0, 0.1391], ["Cr", "4e", 0, 0, 0.43], ["Mn", "2a", 0, 0, 0], ["Mn", "4e", 0, 0, 0.2888]], "relaxed_in": "r²SCAN", "starting_structure": "a calculated one from the Alexandria database"}, "values": {"anisotropy_constant_MJ_per_m3": 0.027, "anisotropy_energy_meV_per_magnetic_atom": 0.0023, "easy_axis": "c", "direction_is_clear_of_the_k_point_error": true, "orbital_moments_μB": {"spins along c": {"Cr1": -0.014, "Cr2": -0.014, "Mn1": 0.008, "Mn2": 0.006}, "spins along a": {"Cr1": -0.013, "Cr2": -0.013, "Mn1": 0.006, "Mn2": 0.007}}}, "ground_state": {"method": "r²SCAN", "program": "dft", "energy_above_hull_meV_per_atom": 25, "magnetic_order": "antiferromagnetic"}, "notes_on_the_results": {"notes": ["In the calculated order, spins are opposed in all of the Cr1–Cr2 pairs at 2.60 Å and in all of the Cr2–Mn1 pairs at 2.61 Å. An element's sites are numbered as they come in the structure. The real crystal's pattern can be another.", "Spin–orbit coupling is added to the collinear state by second variation. In r²SCAN the spin moments within atomic spheres are Cr1 ±2.90, Cr2 ±2.84, Mn1 ±3.57, Mn2 ±3.77 μB. The magnetic atoms are taken to be those of Cr1, Cr2, Mn1 and Mn2.", "The easy axis is c. Spins at right angles to it, along a, cost 0.0023 meV per magnetic atom more, so K = 0.0265 MJ/m³, to within about 0.0069 from the k-points and how they are summed.", "In meV per magnetic atom, the energy along a less that along c is made of +0.0289 from spin–orbit coupling in second variation with smearing, +0.0007 from removing the smearing and −0.0273 from the dipolar fields between the atoms (without a sample's shape). Half the change in each element's spin–orbit energy is Cr +0.0181, Mn +0.0112. That splits what two elements cause together equally between them, and would add up to the first part if second order were exact.", "Orbital moments are means over a site's atoms, projected on orthogonalised (Löwdin) atomic orbitals, in second variation, and positive where parallel to the atom's spin.", "The dipolar part is summed over the spin density of the run without spin–orbit coupling. It leaves out each atom's field on itself, taking an atom to be all the points that lie nearest to it. With touching spheres as the atoms, it would be −0.0276 meV per magnetic atom, in place of −0.0273.", "In its projected form, r²SCAN sees the spin density only along the direction that is being tested, so a tilt of the spins away from that direction has no exchange field.", "The finest k-mesh has 1,568 points. The directions' energies are summed on it by tetrahedra, which have no smearing but converge more slowly with the k-mesh. The density, the spin and orbital moments and the elements' shares have a Gaussian smearing of 0.1 eV. The PAW data and the cutoff, of 528 eV, are the defaults of the DFT code."]}, "run_times": {"this_property": ["r²SCAN single point (14 atoms, 196 k-points, spin-polarised): 18 s on 4 vCPUs (Intel Xeon).", "NumPy and SciPy, dipolar sum over the spin density: 6 s on 4 vCPUs (Intel Xeon).", "r²SCAN single point with force-theorem magnetic anisotropy, continued from the converged state, 2 runs (14 atoms, 196 k-points, spin-polarised): 87 s and 4.8 min (1,568-point k-mesh for the non-self-consistent bands) on 4 vCPUs (Intel Xeon).", "Together these used 27 vCPU-minutes."]}}